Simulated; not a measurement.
{"material": "Ce(111) on Sc-ended ScB₂(0001) (aluminium diboride structure)", "family": "metal films on borides", "design": {"metal": "Ce(111)", "substrate": "ScB2(0001):Sc"}, "method": "The DFT code. r²SCAN+rVV10 with PAW at 450 eV, with spin where the film is Fe, Co, Ni or Cr. A film of four planes (six for Ga, Sb and Bi) is strained to share a cell with the ceramic's slab, usually of up to 140 atoms. PET-MAD picks the best of 16 placings, and DFT relaxes the ceramic's upper half and the film's two nearest planes, with the rest of the film rigid. Each material's crystal and surface energy were calculated once beforehand, and aren't among a design's timed runs.", "check_against_measurements": {"summary": "The work of adhesion was compared with published wetting, mostly read at second hand (Samsonov 1973, Passerone 2006 and 2007, and others). Nearly all is of liquid drops, whose works were divided by 0.78, the median ratio of the liquids' measured tensions to the calculated surface energies. On 18 pairs, changes were 1.21 J/m² off, against 1.36 for predicting none. All 18 were calculated to wet fully, though 13 were measured at over 90°, perhaps on oxidised faces. Each value is then twice the metal's surface energy, whatever the substrate. With one disputed pair, Cu on TiB₂, the method is no better than predicting no change. The height is unchecked. Those pairs are all on TiB₂, ZrB₂ and HfB₂, so the other borides are unchecked, as are films of Sb, Bi and compounds.", "properties": {"work of adhesion": {"bar": "missed, with an error in a change of 1.21 J/m² where at most 0.45 was allowed, and 55% of signs right where 80% were needed", "least_change_taken_as_resolved": "1.3 J/m²"}}}, "no_result": "A structure did not settle.", "run_times": ["search of a film's placings with PET-MAD (91 atoms): 40 s on 16 vCPUs (AMD EPYC).", "r²SCAN+rVV10 relaxation of a slab, 8 runs (28 to 91 atoms): 4,613 to 5,661 s each on 16 vCPUs (Intel Xeon).", "r²SCAN+rVV10 relaxation of a slab (63 atoms): 82 s on 16 vCPUs (Intel Xeon)."]}